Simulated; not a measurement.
{"formula": "Cs3Pb2MgF9", "space_group": "P-3m1", "property": "effective masses", "method": {"name": "r²SCAN without spin–orbit coupling or phonons, as the bare bands' conductivity masses, averaged over each edge's carriers at 300 K", "program": "The DFT code and BoltzTraP2 26.3.1", "known_error": "Without spin–orbit coupling, masses in compounds of Tl, Pb, Bi, Po or At can be far off, and in our tests on two lead chalcogenides were about four times the measured ones or more."}, "notes": ["A carrier's mass is the harmonic mean over directions.", "The distance to the next band is the least at one k-point, among the states within 0.1 eV of the edge.", "Spin–orbit coupling on its heavy atoms can change the masses markedly.", "The remaining notes are on the crystal's structure and ground state.", "Without spin–orbit coupling, the gap in r²SCAN of a halide of Tl or Pb is typically about 10% too narrow.", "With spin–orbit coupling a gap in r²SCAN is usually too narrow, so it needn't be nearer the real one than the gap without."], "structure": {"cell": {"a": 6.476, "c": 7.934}, "sites": [["Cs", "1a", 0, 0, 0], ["Cs", "2d", "1/3", "2/3", 0.3345], ["Pb", "2d", "1/3", "2/3", 0.8095], ["Mg", "1b", 0, 0, 0.5], ["F", "3e", 0.5, 0, 0], ["F", "6i", 0.1467, 0.8533, 0.6467]], "relaxed_in": "r²SCAN", "starting_structure": "a calculated one from the Alexandria database"}, "values": {"electron_mass_mₑ": 0.75, "electron_masses_by_direction_mₑ": {"in the ab plane": 0.89, "along c": 0.57}, "electron_density_of_states_mass_mₑ": 0.75, "effective_density_of_conduction_states_at_300_K_per_cm3": 1.6e+19, "conduction_bottom_at": "A", "distance_to_the_next_conduction_band_eV": 0.1, "hole_mass_mₑ": 2.2, "hole_masses_by_direction_mₑ": {"in the ab plane": 3.8, "along c": 1.2}, "hole_density_of_states_mass_mₑ": 2.9, "effective_density_of_valence_states_at_300_K_per_cm3": 1.2e+20, "valence_top_at": "Γ", "distance_to_the_next_valence_band_eV": 1.38}, "ground_state": {"method": "r²SCAN", "program": "dft", "energy_above_hull_meV_per_atom": 3, "magnetic_order": "none"}, "run_times": {"this_property": ["r²SCAN single point with band energies (15 atoms, 36 k-points, bands at 31 k-points): 18 s on 4 vCPUs (Intel Xeon).", "r²SCAN single point with band energies, 4 runs (15 atoms, 36 k-points): from 9 s (bands at 97 k-points) to 17 s (bands at 157 k-points) on 16 vCPUs (Intel Xeon), summing to 56 s.", "BoltzTraP2, band interpolation and Boltzmann transport (15 atoms, 4 bands, 249 irreducible k-points): 3 s on 4 vCPUs (Intel Xeon).", "Together these used 16 vCPU-minutes."]}}